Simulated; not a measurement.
{"formula": "Mo2CuAl5", "space_group": "P4/mmm", "property": "orbital make-up of the electronic states", "method": {"name": "r²SCAN, with Löwdin's projections of the states", "program": "our DFT code", "known_error": "In our tests on 61 crystals, our DFT code and VASP agreed within 0.05 eV on a centre and 1 point on a share nine times in ten, but another choice of orbitals often changes a share by 10 to 60% of itself, and typically moves a centre by 0.1 eV, or by 0.3 for an early metal's d and 0.7 for a metal's p."}, "notes": ["Our DFT code projects the states on free atoms' orbitals, made orthogonal by Löwdin's method, and our own script averages over energy, so counts and shares are approximate.", "A shell's centre is the mean energy of the middle 80% of its filled states, over all its element's atoms, and its marks are the means around their 10% and 90% points. Its count includes its share of the bonds, so a formally empty shell has one too.", "Energies are from the Fermi level, and states are counted down to −12 eV, or −17 for Mo 4d and Al 3p. A shell may have gaps between its marks, so its centre is a mean and needn't be a level. Weight in a distant band can pull a mark far out, and the centre too.", "Densities of states are of both spins, and are converged to about 5%, except beside narrow peaks and in dips. Those at the Fermi level are averaged over about 0.1 eV, so beside a steep edge they take in its tail.", "The rest of the states lies in shells that aren't named, such as most elements' outer s, or in no orbital, as between the atoms. Most metals' empty p shells aren't projected on, so their neighbours' counts and shares take in part of that weight."], "structure": {"cell": {"a": 3.757, "c": 8.216}, "sites": [["Mo", "1a", 0, 0, 0], ["Mo", "1d", 0.5, 0.5, 0.5], ["Cu", "1b", 0, 0, 0.5], ["Al", "1c", 0.5, 0.5, 0], ["Al", "4i", 0, 0.5, 0.2622]], "relaxed_in": "r²SCAN", "starting_structure": "a calculated one from the Materials Project"}, "values": {"filled_shells": {"Mo 4d": {"electrons_per_atom": 5.7, "centre_eV": -2.4, "lower_mark_eV": -5.3, "upper_mark_eV": -0.9}, "Cu 3d": {"electrons_per_atom": 9.7, "centre_eV": -3.23, "lower_mark_eV": -4.4, "upper_mark_eV": -1.4}, "Al 3p": {"electrons_per_atom": 2.1, "centre_eV": -4.12, "lower_mark_eV": -8.1, "upper_mark_eV": -1.3}}, "states_at_the_fermi_level_per_eV_per_atom": 0.096, "mean_states_per_eV_per_atom_in_ranges_from_the_fermi_level": {"−1.5 to 0 eV": 0.56, "−0.3 to 0 eV": 0.082, "0 to 0.3 eV": 0.12, "0 to 1.5 eV": 0.45}, "shares_at_the_fermi_level_percent": {"Mo 4d": 59, "Al 3p": 28, "Cu 3d": 7, "the rest": 6}, "states_at_the_fermi_level_per_eV_per_atom_of_its_element": {"Mo 4d": 0.23, "Cu 3d": 0.051, "Al 3p": 0.043}}, "ground_state": {"method": "r²SCAN", "program": "our DFT code", "energy_above_hull_meV_per_atom": 50, "magnetic_order": "none"}, "notes_on_the_results": {"notes": ["Within 1.5 eV of the Fermi level the density of states, per eV and atom and averaged over about 0.1 eV, is highest (1.22) at −1.30 eV. It stays above half of that from −2.33 to −0.73 eV, which reaches beyond those 1.5 eV. Within 1.5 eV of the Fermi level it is lowest (0.080) at −0.20 eV.", "The remaining notes are on the crystal's structure and ground state.", "The crystal lies 50 meV per atom above another structure of this formula, one from our own calculations in space group P-4m2."]}, "run_times": {"this_property": ["Our DFT code, r²SCAN single point with density of states (8 atoms, 500 k-points, 2,592-point k-mesh for the density of states): 10 s on 16 vCPUs (AMD EPYC)."]}}